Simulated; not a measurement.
{"formula": "Gd3BiO3", "space_group": "C2/m", "property": "lattice thermal conductivity", "of": {"temperature_K": 300}, "method": {"name": "the phonons' Boltzmann equation with three-phonon, four-phonon and isotope scattering but none by spins, and wave-like tunnelling between branches, on forces from r²SCAN", "program": "The DFT code, phono3py 4.13 and FourPhonon 1.3, with our own scripts for the force constants", "known_error": "In our test of r²SCAN near 300 K on 44 crystals that are bonded in three dimensions, it lay typically 13% above single crystals' measured values and 50% above polycrystals', and one in ten was off by a factor of 2. None of those was a metal or a magnet, or held hydrogen."}, "notes": ["The crystal is taken as perfectly ordered, and any mixing of its elements on one kind of site, as in a solid solution, would usually lower the conductivity, and greatly if their masses differ widely.", "The conductivity is a mean over directions, for the perfect lattice as it is at 0 K, whether or not that survives to this temperature.", "The strongest bonds set the cubic forces' share, which says little of a loosely held atom.", "The carriers' medians are weighted by the heat that each mode carries, and that of the free path needn't be the product of the other two. These medians follow whichever modes still carry the heat, so more scattering can raise them.", "The carriers' speed along a direction is only its part that way, and the figures that name no direction are of the mean.", "Branches are counted from the lowest at each wavevector.", "The phonons' mesh has 650 wavevectors, and a listed mode's share of the heat is that of all its equivalent wavevectors together. The modes nearest Γ also stand for the longer waves that the mesh misses, so their shares, and those of the lowest frequencies, depend on the mesh.", "Tunnelling between branches is in the conductivity, and is left out of the shares of the heat and of the medians. Tunnelling isn't calculated again for any figure in grains, with one isotope or without four-phonon scattering.", "The grains' walls are taken to scatter every phonon.", "The heat capacity and the diffusivity too are the vibrations' alone.", "Wavevectors q are in the reciprocal axes of the conventional cell.", "The vibrations are calculated without spin–orbit coupling, which can shift them with such heavy atoms.", "The remaining notes are on the crystal's structure and ground state.", "The ground state's band edges weren't searched for again with spin–orbit coupling, so its gap with that may be too wide. The ground state's two gaps alone don't show whether spin–orbit coupling has inverted the bands.", "r²SCAN can choose the wrong magnetic order, or give one to a crystal that really has none."], "caution": "Some of these results are doubtful; see the notes after them.", "values": {"conductivity_W_per_m_K": 2.5, "conductivity_by_axis_W_per_m_K": {"a": 2.3, "b": 3.5, "c": 1.8}, "principal_conductivities_W_per_m_K": [1.6, 2.3, 3.5], "isotopically_pure_conductivity_W_per_m_K": 2.5, "conductivity_in_100_nm_grains_W_per_m_K": 1.8, "lattice_thermal_diffusivity_mm2_per_s": 1.3, "isochoric_heat_capacity_MJ_per_m3_K": 1.87, "heat_carriers": {"median_free_path_nm": 25, "median_speed_km_per_s": 2.0, "median_lifetime_ps": 12, "percent_of_heat_capacity_that_carries_half_the_heat": 1.1}, "heat_carriers_along_the_best_direction": {"median_speed_km_per_s": 1.6, "median_lifetime_ps": 11, "percent_of_heat_capacity_that_carries_half_the_heat": 0.76}, "heat_carriers_along_the_worst_direction": {"median_speed_km_per_s": 1.2, "median_lifetime_ps": 11, "percent_of_heat_capacity_that_carries_half_the_heat": 0.63}, "frequency_below_which_heat_is_carried_cm-1": {"50%": 43, "90%": 128}, "percent_of_heat_by_frequency_cm-1": {"0 to 20": 13, "20 to 40": 35, "40 to 60": 23, "60 to 80": 9, "80 to 100": 6, "100 to 120": 3, "120 to 140": 2, "140 to 160": 2, "160 to 180": 1, "180 to 200": 1, "over 200": 5}, "percent_of_heat_by_branch": {"1": 19, "2": 23, "3": 24, "4": 6, "5": 3, "6": 3, "7 to 42": 22}, "modes_that_carry_the_most_heat": [{"branch": 3, "at": "q = (0, 1/13, 0)", "equivalent_wavevectors": 2, "frequency_cm-1": 29, "speed_km_per_s": 4.3, "lifetime_ps": 58, "percent_of_heat": 4.7}, {"branch": 3, "at": "q = (1/5, 1/13, 0)", "equivalent_wavevectors": 4, "frequency_cm-1": 37, "speed_km_per_s": 4.1, "lifetime_ps": 28, "percent_of_heat": 3.2}, {"branch": 3, "at": "q = (1/5, 1/13, −1/5)", "equivalent_wavevectors": 4, "frequency_cm-1": 37, "speed_km_per_s": 4.0, "lifetime_ps": 22, "percent_of_heat": 2.3}, {"branch": 3, "at": "q = (1/5, 0, −1/5)", "equivalent_wavevectors": 2, "frequency_cm-1": 23, "speed_km_per_s": 3.7, "lifetime_ps": 40, "percent_of_heat": 2.0}, {"branch": 3, "at": "q = (1/5, 0, 0)", "equivalent_wavevectors": 2, "frequency_cm-1": 23, "speed_km_per_s": 4.0, "lifetime_ps": 32, "percent_of_heat": 1.7}, {"branch": 3, "at": "q = (0, 1/13, 1/5)", "equivalent_wavevectors": 4, "frequency_cm-1": 38, "speed_km_per_s": 3.9, "lifetime_ps": 17, "percent_of_heat": 1.7}, {"branch": 1, "at": "q = (1/5, 1/13, −1/5)", "equivalent_wavevectors": 4, "frequency_cm-1": 19, "speed_km_per_s": 2.1, "lifetime_ps": 58, "percent_of_heat": 1.6}, {"branch": 2, "at": "q = (0, 0, 1/5)", "equivalent_wavevectors": 2, "frequency_cm-1": 15, "speed_km_per_s": 2.3, "lifetime_ps": 70, "percent_of_heat": 1.3}], "heat_capacity_weighted_anharmonic_linewidth_percent_of_frequency": 3.1, "cubic_forces_at_classical_thermal_displacements_percent_of_harmonic": 17, "four_phonon_percent_of_heat_carrying_phonons_scattering": 8, "tunnelling_percent_of_conductivity": 8}, "structure": {"cell": {"a": 13.318, "b": 3.953, "c": 11.896, "beta": 118.63}, "sites": [["Gd", "4i", 0.1212, 0, 0.4404], ["Gd", "4i", 0.1292, 0, 0.9025], ["Gd", "4i", 0.347, 0, 0.7952], ["Bi", "4i", 0.3799, 0, 0.3195], ["O", "4i", 0.0626, 0, 0.1958], ["O", "4i", 0.3104, 0, 0.5912], ["O", "4i", 0.339, 0, 0.9873]], "relaxed_in": "r²SCAN", "starting_structure": "a calculated one from the Materials Project"}, "ground_state": {"method": "r²SCAN", "program": "dft", "energy_above_hull_meV_per_atom": 8, "magnetic_order": "antiferromagnetic"}, "notes_on_the_results": {"notes": ["The force constants were fitted to the forces in 48 randomly displaced supercells, without the long-range forces of Born charges, which couldn't be calculated.", "The direction of the lowest principal value lies 4° from the normal to a and b.", "The forces are those of the antiferromagnetic state that was calculated, at 0 K. Its spins then have less symmetry than the crystal, so the fit averages the force constants over their domains, and misses the harmonic forces by 2.6%. Heat that the spins carry is left out, and so is their scattering of phonons. That scattering would lower the lattice's part, above all where the spins are disordered. In our test at 300 K, MnF₂, MnO and MnTe, and NiO and Fe₂O₃ with a U, came out at 0.7 to 1.4 times their measured conductivities, but Cr₂O₃ at 3.4 times.", "The conductivity would be 9% higher without four-phonon scattering, and 1% lower in the relaxation-time approximation.", "Our own correction for the longest sound waves, which phono3py's mesh samples poorly, gives 12% of the conductivity.", "A separate calculation of its harmonic spectrum, by frozen waves, found no imaginary mode at its own wavevectors.", "The remaining notes are on the crystal's structure and ground state.", "At its size, the gap in r²SCAN is typically 20 to 40% too narrow, by our tests, and can be under half the real one."]}, "run_times": {"this_property": ["Drawing of randomly displaced supercells: 1 s on 4 vCPUs (AMD EPYC).", "r²SCAN single point, 51 runs (spin-polarised): from 5.2 min (84 atoms, 4 k-points) to 2.0 h (140 atoms, 6 k-points) on 16 vCPUs (AMD EPYC), summing to 24 h.", "r²SCAN single point, 3 runs (140 atoms, spin-polarised): from 20 min (2×2×2 k-mesh) to 3.4 h (4 k-points) on 32 vCPUs, summing to 4.2 h.", "r²SCAN single point, with its SCF unconverged (140 atoms, 2×2×2 k-mesh, spin-polarised): 75 min on 32 vCPUs (AMD EPYC).", "r²SCAN single point, with its SCF unconverged (140 atoms, 4 k-points, spin-polarised): 4.1 h on 16 vCPUs (AMD EPYC).", "r²SCAN single point, out of memory (140 atoms, 2×2×2 k-mesh, spin-polarised): 2 s on 32 vCPUs (AMD EPYC).", "PBEsol single point, 3 runs (28 atoms, spin-polarised): from 22 s (18 k-points) to 2.3 min (96 k-points) on 16 vCPUs (AMD EPYC), summing to 4.4 min.", "PBEsol relaxation (28 atoms, 40 k-points, spin-polarised, 7 steps): 4.5 min on 16 vCPUs (AMD EPYC).", "PBEsol single point with band energies, 2 runs (28 atoms, 90 k-points, spin-polarised): 3.6 min (bands at 145 k-points) and 4.0 min (bands at 23 k-points) on 16 vCPUs (AMD EPYC).", "phono3py and FourPhonon, phonon Boltzmann transport with three-phonon scattering and randomly sampled four-phonon processes, after a fit of force constants to given forces (14 atoms, 650 three-phonon q-points): 5.4 min on 16 vCPUs (Intel Xeon).", "Together these used 623 vCPU-hours."]}}